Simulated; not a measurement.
{"formula": "CrRh6Ir2", "space_group": "C2/m", "property": "relaxed structure and formation energy", "method": {"name": "r²SCAN", "program": "dft", "known_error": "On magnetic metals in our tests, it missed measured formation enthalpies by 0.08 eV per atom and volumes by 2% on average. Its competing phases and elements may have used any of our builds. Put on one zero, their energies agreed within 0.13 meV per atom in nine of ten, but about one magnetic run in fifty ended in another state."}, "notes": ["A learned potential took the relaxation's first steps, and DFT finished it. No distortion of lower symmetry was looked for, except any that an order of spins or orbitals brings, so the crystal may be unstable against one.", "The values with spin–orbit coupling rest on a further run, with no atom moved and the spins started along c. All the others leave it out.", "The hull is built from a list of measured and predicted phases of these elements, in the same method. Most of those were relaxed by a learned potential and then loosely by DFT, which in a few left the potential's cell as it was.", "In our tests the cohesive energies of 22 transition metals missed by 0.4 eV per atom on average, and a compound carries its elements' errors in proportion.", "The states at the Fermi level are averaged over about 0.1 eV.", "A label such as Rh1 counts that element's sites, in the structure's order.", "The formation energy is relative to antiferromagnetic bcc Cr, fcc Rh and fcc Ir.", "Our list of phases has no other structure of this formula, so none was compared.", "r²SCAN puts the magnetic metals Cr, Fe and Co too low in energy beside many of their compounds, so one that has been made can seem unstable, most of all where that element is among its competing phases. In our tests, the formation energies of CoSb, Co₂P, Zr₂Co, HfCo₂, FeGe, FeSi and Cr₃Si lay about 0.1 to 0.2 eV per atom above measured ones, but those of Pt's alloys with Cr or Fe (CrPt₃, FePt, FePt₃ and Fe₃Pt) lay about as far below.", "r²SCAN can give a metal moments that are too large, or that the real one lacks, and can choose the wrong order."], "structure": {"cell": {"a": 8.503, "b": 3.799, "c": 8.063, "beta": 108.46}, "sites": [["Cr", "2a", 0, 0, 0], ["Rh", "4i", 0.0007, 0, 0.6737], ["Rh", "4i", 0.3333, 0, 0.1076], ["Rh", "4i", 0.3345, 0, 0.4469], ["Ir", "4i", 0.3337, 0, 0.778]], "relaxed_in": "r²SCAN", "before_relaxation": {"source": "a calculated one from the Alexandria database", "space_group": "C2/m", "cell": {"a": 8.573, "b": 3.822, "c": 8.12, "beta": 108.64}, "sites": [["Cr", "2a", 0, 0, 0], ["Rh", "4i", 0.0013, 0, 0.6751], ["Rh", "4i", 0.3327, 0, 0.1069], ["Rh", "4i", 0.3345, 0, 0.4473], ["Ir", "4i", 0.3376, 0, 0.7823]]}}, "values": {"formation_energy_eV_per_atom": -0.073, "energy_above_hull_meV_per_atom": 24, "cohesive_energy_eV_per_atom": 5.67, "band_gap_eV": 0.0, "states_at_fermi_level_per_eV_per_atom": 1.07, "unenhanced_sommerfeld_coefficient_mJ_per_K2_per_mol_of_atoms": 2.52, "density_g_per_cm3": 14.17, "volume_Å3_per_atom": 13.72, "magnetic_order": "antiferromagnetic", "kind_of_order_is_decided_in_this_method": true, "net_moment_μB_per_formula_unit": 0.0, "formation_energy_with_spin_orbit_eV_per_atom": -0.08, "band_gap_with_spin_orbit_eV": 0.0, "states_at_fermi_level_with_spin_orbit_per_eV_per_atom": 1.06, "dimensions_of_bonding": 3, "is_polar": false, "nearest_neighbours_Å": {"Cr–Rh": 2.63, "Rh–Ir": 2.66, "Rh–Rh": 2.66}, "neighbours": {"Cr": "8 Rh (2 at 2.63, 4 at 2.67 and 2 at 2.69 Å) and 4 Ir at 2.68 Å [cuboctahedron]", "Rh1": "1 Cr at 2.63 Å, 3 Ir (2 at 2.66 and 1 at 2.69 Å) and 8 Rh at 2.67 to 2.80 Å [cuboctahedron]", "Rh2": "4 Ir (1 at 2.66, 1 at 2.69 and 2 at 2.70 Å), 5 Rh (2 at 2.66, 2 at 2.67 and 1 at 2.73 Å) and 3 Cr (2 at 2.67 and 1 at 2.69 Å) [cuboctahedron]", "Rh3": "9 Rh at 2.67 to 2.73 Å and 3 Ir (1 at 2.67 and 2 at 2.70 Å) [cuboctahedron]", "Ir": "10 Rh at 2.66 to 2.70 Å and 2 Cr at 2.68 Å [cuboctahedron]"}, "shortest_distances_of_other_pairs_Å": {"Ir–Ir": 3.79, "Cr–Cr": 3.8}, "lowest_mixture_of_other_formulas": [{"formula": "Rh", "share_of_atoms": 0.556}, {"formula": "CrIr3", "space_group": "Pm-3m", "share_of_atoms": 0.296, "formation_energy_eV_per_atom": -0.249, "structure_is_from": "the Materials Project"}, {"formula": "CrRh3", "space_group": "Pm-3m", "share_of_atoms": 0.148, "formation_energy_eV_per_atom": -0.155, "structure_is_from": "the Materials Project"}], "energy_above_that_mixture_meV_per_atom": 24}, "run_times": {"relaxation_and_ground_state": ["The learned potential PET-OMat, first guess at the structure, which DFT may not use (9 atoms): 11 s on 4 vCPUs (Intel Xeon).", "r²SCAN single point (9 atoms, 72 k-points, spin-polarised): 29 s on 4 vCPUs (AMD EPYC).", "r²SCAN single point (9 atoms, 384 k-points, spin-polarised, light settings): 29 s on 16 vCPUs (AMD EPYC).", "r²SCAN relaxation, 2 runs (spin-polarised): 23 s (9 atoms, 320 k-points, 6 steps) and 28 s (18 atoms, 150 k-points, 5 steps) on 16 vCPUs (AMD EPYC).", "r²SCAN single point (9 atoms, 384 k-points, light settings): 13 s on 4 vCPUs (AMD EPYC).", "r²SCAN single point, 11 runs (spin-polarised): from 10 s (9 atoms, 384 k-points, light settings) to 75 s (36 atoms, 120 k-points, light settings) on 16 vCPUs, summing to 4.8 min.", "r²SCAN single point with band energies (18 atoms, 384 k-points, bands at 286 k-points, spin-polarised): 76 s on 16 vCPUs (AMD EPYC).", "r²SCAN single point with density of states (18 atoms, 72 k-points, 576-point k-mesh for the density of states, spin-polarised): 35 s on 16 vCPUs (AMD EPYC).", "r²SCAN+SOC single point with density of states (18 atoms, 72 k-points, 576-point k-mesh for the density of states): 2.0 min on 16 vCPUs (AMD EPYC).", "Together these used 2.7 vCPU-hours."]}}